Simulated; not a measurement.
{"formula": "Ba8SrCa3W4O24", "space_group": "P-1", "property": "elastic stiffness", "method": {"name": "r²SCAN, from the stresses under small strains with the atoms relaxed, at 0 K", "program": "dft", "known_error": "In our tests of r²SCAN on semiconductors and insulators without moments, the bulk modulus was typically 6% from the measured one (167 crystals), and the shear modulus 4%, mostly too high (57)."}, "notes": ["The values leave out spin–orbit coupling.", "The remaining notes are on the crystal's structure and ground state.", "In a wide-gap oxide of Ti, V, Nb, Ta, Mo or W, the gap in r²SCAN is typically 0 to 15% below the measured edge of absorption, by our tests."], "caution": "Some of these results are doubtful; see the notes after them.", "values": {"bulk_modulus_GPa": null, "shear_modulus_GPa": null, "young_modulus_GPa": null, "poisson_ratio": null, "elastically_stable": null, "elastic_constants_GPa": null, "density_g_per_cm3": 6.68}, "structure": {"cell": {"a": 5.946, "b": 10.405, "c": 10.324, "alpha": 80.79, "beta": 73.3, "gamma": 89.97}, "sites": [["Ba", "2i", 0.0655, 0.6829, 0.8743], ["Ba", "2i", 0.1928, 0.0638, 0.6203], ["Ba", "2i", 0.3131, 0.4377, 0.3755], ["Ba", "2i", 0.4356, 0.8051, 0.1285], ["Sr", "1a", 0, 0, 0], ["Ca", "1e", 0.5, 0.5, 0], ["Ca", "2i", 0.2484, 0.7511, 0.5005], ["W", "2i", 0.1257, 0.3782, 0.7474], ["W", "2i", 0.3705, 0.1266, 0.252], ["O", "2i", 0.0621, 0.2116, 0.8641], ["O", "2i", 0.0802, 0.6717, 0.3515], ["O", "2i", 0.1211, 0.1972, 0.3836], ["O", "2i", 0.1389, 0.5555, 0.127], ["O", "2i", 0.1414, 0.0839, 0.1666], ["O", "2i", 0.1891, 0.5469, 0.6328], ["O", "2i", 0.3106, 0.9571, 0.3693], ["O", "2i", 0.3289, 0.4278, 0.8496], ["O", "2i", 0.3899, 0.9456, 0.8794], ["O", "2i", 0.3894, 0.31, 0.6246], ["O", "2i", 0.4115, 0.8267, 0.6536], ["O", "2i", 0.438, 0.2947, 0.1339]], "relaxed_in": "r²SCAN", "starting_structure": "a calculated one from the Materials Project"}, "ground_state": {"method": "r²SCAN", "program": "dft", "energy_above_hull_meV_per_atom": 2, "magnetic_order": "none"}, "notes_on_the_results": {"notes": ["A strain of about 1% moves atoms by up to 0.17 Å, too far for the stresses to be taken as linear in it, so there are no reliable elastic constants. The crystal is very soft along that motion, or unstable. Atoms of the site O1, counting that element's sites in the structure's order, move furthest, one of them roughly along [2−1−1], under the strain ε₄ = +1.5% (x along a and y in the plane of a and b).", "A linear fit to the stresses all the same gives, in GPa, C₁₁ = 187, C₁₂ = 77.2, C₁₃ = 87.5, C₂₂ = 181, C₂₃ = 109, C₃₃ = 166, C₄₄ = 45.7, C₅₅ = 62.2, C₆₆ = 44.5, C₁₄ = −0.9, C₁₅ = −8.7, C₁₆ = 1.5, C₂₄ = −22.0, C₂₅ = 0.2, C₂₆ = −2.9, C₃₄ = 4.9, C₃₅ = 6.9, C₃₆ = 3.9, C₄₅ = 3.0, C₄₆ = −4.2, C₅₆ = 20.7 (atoms relaxed under strains of about 1%, x along a and y in the plane of a and b). Hill's mean of those gives a bulk modulus of 120 GPa and a shear modulus of 43.5 GPa. These numbers may be far off, and don't count as results."]}, "run_times": {"this_property": ["r²SCAN relaxation in a fixed cell for the elastic constants, 12 runs (40 atoms, 36 k-points): from 46 s (5 steps) to 2.1 min (6 steps) on 16 vCPUs, summing to 15 min."]}}